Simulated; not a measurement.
{"film": "amorphous In–Ga–Zn oxide (In:Ga:Zn = 1:3:2)", "defect": "one H in an oxygen vacancy", "method": "Plane-wave PAW DFT in VASP 6.6.1, with the potentials In_d, Ga_d_GW, Zn, O and H, at 450 eV, in a periodic amorphous cell of about 72 metal atoms, made self-consistent at the one k-point (¼, ¼, ¼). Each run begins with a rough one in PBEsol, which in a charged cell gives a BRMIX warning, as it starts from neutral atoms. Every run is a single point at a structure that r²SCAN relaxed in our DFT code, in a cell that a learned potential had quenched. A defect's structure is a minimum from a search about one site. It needn't be the lowest there, nor its charge the stable one. The cell has one defect for about 100 O, and a uniform background cancels any charge. Its O are matched to the perfect film's by the least movement, which also names any vacant site, and a distance from the defect is from the nearest of that site and its H. r²SCAN and LAK are meta-GGAs, and HSE06 is a screened hybrid. A quadrupole coupling, as NMR sees it, is C_Q = eQV_zz/h, where V_zz is the largest principal value in size of the electric field gradient at the nucleus, with the atoms at rest and no spin. η is that tensor's asymmetry, from 0 to 1, and near 1 the sign of C_Q means little. Q is 2.85783 for ²H, −25.58 for ¹⁷O, 772 for ¹¹⁵In, 107 for ⁷¹Ga and 122 for ⁶⁷Zn, in mb (Pyykkö, Mol. Phys. 116, 1328, 2018), the last good to 8%. The cores are frozen, so their polarisation is left out. The atoms described are any H, any hydroxyl's O, the nearest metal to any H on metal and, where electrons are trapped, the nearby metal or pair of metals whose spheres gain most s electrons in r²SCAN. Beside an H, those must also match the metals that hold the electrons in our DFT code. If that leaves no O or no metal, the most changed one is added, which is that within 4 Å whose 1s level the defect moves most, up or down. In, Ga and Zn count as bonded to O within 2.65, 2.35 and 2.5 Å, and to H within 2.45, 2.2 and 2.25, and H to O within 1.3.", "film's_making": "The film is modelled by 8 cubic, periodic and stoichiometric cells of 168 atoms, with no surface and no hydrogen of their own. A learned potential cooled each from a melt, at 10 K/ps from 1,900 to 700 K, at no pressure. r²SCAN relaxed the cells to zero pressure, though a cube keeps a shear stress of about 1 GPa, and aged them: it put a vacancy (neutral, and +2) or a proton at each O, or a hydride beside each metal atom, relaxed, undid that and relaxed again, and kept any form that was over 0.04 eV lower with no O–O or metal–metal bond. A wider search can still find lower ones. A sputtered or ALD film isn't made so, and its structure may differ.", "known_errors": "Against PySCF's r²SCAN with all electrons in 11 small molecules, the gradients at In, Ga and Zn were on average 10 to 12% too small with the usual potentials, and 2 to 4% with semicore ones, which free the next s and p shells. With either they were about 4% too small at O, and 3% too large at H. In four cells of amorphous InGaZnO₄, semicore potentials raised In's by 10%, Ga's by 9% and Zn's by 4%. No value here is corrected for that. In five defects' cells with the usual potentials, a cutoff of 600 eV or four k-points moved an element's in r²SCAN by under 1% on average. No larger cell was tried, and no second code has repeated a film.", "lab_check": "Against seven measured couplings of Zn, Ga and O in crystalline oxides and hydroxides, r²SCAN's median miss was 20%, which misses our bar of 15%, LAK's 20% and HSE06's 18%. r²SCAN's were 20 to 26% too small at three Ga, 43% at the one Zn, and up to 17% too large at three O. With semicore potentials, which we tried afterwards, its median miss was 18%. We found none at In or H, or in a film.", "series": "Quadrupole couplings: single H atoms in oxygen vacancies in amorphous In–Ga–Zn oxide (In:Ga:Zn = 1:3:2)", "cell": {"name": "cell 5, site 123", "atoms_with_no_defect": "In12 Ga36 Zn24 O96", "side_Å": 12.89, "film's_density_g/cm³": 5.48}, "charge": "−1", "hydrogen_is": "H on metal", "metals_about_the_vacant_site_in_the_perfect_film": "InGa2", "atoms_within_4_Å_of_the_defect_or_described_below,_by_their_numbers_in_this_cell,_xyz_in_Å": "the vacant site: 0.07 0.06 0.35; H 167: 0.00 0.00 0.00; Ga 34: -0.81 1.40 -0.45; Ga 15: 0.02 -1.88 -0.19; O 127: -1.45 1.97 1.16; O 113: 1.17 -1.70 -1.68; O 126: 1.74 -2.10 0.83; O 165: -1.89 0.91 -1.85; Ga 17: 2.72 -0.58 1.01; O 125: -1.53 -1.98 -1.28; O 74: -0.75 -2.48 1.37; O 142: 2.24 0.78 2.12; O 118: 0.30 2.72 -1.05; In 3: 0.37 2.21 2.36; Zn 65: 2.11 -0.14 -2.22; Ga 18: -2.77 -0.61 -1.30; O 128: 3.29 0.27 -0.58; O 147: 0.86 0.89 -3.31; O 144: 0.04 0.88 3.92; O 82: -3.69 -0.32 0.22; Zn 64: 0.77 -3.03 2.68; Ga 40: 1.04 2.65 -2.73", "about_this_form": ["Its H is bonded as at charge +1, and metals nearby trap the two further electrons. Except in Ga-rich films with no In, such forms nearly always lie over their site's form at +1 in HSE06, even with the Fermi level at the conduction edge.", "The film doesn't go back once this defect is undone, so its changes include a lasting rearrangement."], "nuclei": [{"nucleus": "²H of atom 167", "is": "an H on metal", "neighbours_(and_how_many_O_each_metal_has)": "Ga at 1.68 Å (3 O), Ga at 1.89 Å (4 O); nearest O at 2.67 and 2.71 Å", "C_Q_MHz": {"r²SCAN": 0.07, "LAK": 0.073, "HSE06": 0.073}, "η": {"r²SCAN": 0.18, "LAK": 0.18, "HSE06": 0.18}}, {"nucleus": "¹⁷O of atom 74", "is": "the most changed O within 4 Å", "neighbours_(and_how_many_O_each_metal_has)": "Ga at 1.83 Å (4 O), Ga at 1.84 Å (4 O), Zn at 2.08 Å (5 O)", "from_the_defect_Å": 2.86, "in_the_perfect_film": "Ga at 1.88 Å (4 O), Ga at 1.96 Å (5 O), In at 2.20 Å (5 O), Zn at 2.37 Å (5 O)", "moved_from_there_Å": 0.42, "in_the_perfect_film_in_r²SCAN": {"C_Q_MHz": 3.83, "η": 0.47}, "C_Q_MHz": {"r²SCAN": -5.15, "LAK": -4.75, "HSE06": -5.41}, "η": {"r²SCAN": 0.56, "LAK": 0.54, "HSE06": 0.56}}, {"nucleus": "⁷¹Ga of atom 34", "is": "the nearest metal to an H on metal", "neighbours": "O at 1.83, 1.83 and 1.84 Å; H at 1.68 Å; nearest metal Ga at 2.93 Å", "from_the_defect_Å": 1.68, "in_the_perfect_film": "O at 1.80, 1.84, 1.85 and 1.86 Å; nearest metal In at 2.98 Å", "moved_from_there_Å": 0.15, "in_the_perfect_film_in_r²SCAN": {"C_Q_MHz": -13.5, "η": 0.86}, "C_Q_MHz": {"r²SCAN": 14.6, "LAK": 14.6, "HSE06": 15.5}, "η": {"r²SCAN": 0.66, "LAK": 0.66, "HSE06": 0.66}}, {"nucleus": "¹¹⁵In of atom 3", "is": "a metal with a share of the trapped electrons", "neighbours": "O at 2.08, 2.19 and 2.37 Å; nearest metal Ga at 2.71 Å", "from_the_defect_Å": 2.96, "in_the_perfect_film": "O at 2.08, 2.14, 2.16, 2.19 and 2.20 Å; nearest metal Ga at 2.98 Å", "moved_from_there_Å": 2.77, "s_electrons_gained_in_r²SCAN": 0.28, "in_the_perfect_film_in_r²SCAN": {"C_Q_MHz": -124, "η": 0.62}, "C_Q_MHz": {"r²SCAN": 412, "LAK": 412, "HSE06": 432}, "η": {"r²SCAN": 0.91, "LAK": 0.95, "HSE06": 0.94}}], "other_atoms_within_4_Å": {"columns": "the atom (and its neighbours), its distance from the defect in Å, C_Q in MHz in the perfect film in r²SCAN, the same here in r²SCAN, LAK and HSE06, and η here in r²SCAN", "rows": ["Ga 15 (4 O and 1 H, was 5 O) 1.89 19.6 41.9 42.1 43.5 0.39", "O 127 (In2Ga) 2.58 5.79 5.94 5.60 6.13 0.38", "O 113 (Ga2Zn) 2.67 4.81 5.78 5.46 5.95 0.30", "O 126 (Ga2Zn2) 2.77 -2.42 3.47 3.37 3.52 0.51", "O 165 (Ga2Zn) 2.80 3.98 3.93 3.74 4.08 0.32", "Ga 17 (4 O) 2.80 11.9 -15.6 -15.6 -16.3 0.52", "O 125 (Ga3) 2.81 5.03 5.05 4.68 5.25 0.27", "O 142 (InGa2, was Ga3) 2.89 5.54 4.43 4.19 4.63 0.63", "O 118 (Ga2Zn) 2.93 5.46 4.95 4.58 5.16 0.37", "Zn 65 (4 O) 3.06 22.0 19.9 20.2 20.1 0.31", "Ga 18 (4 O) 3.12 16.3 17.1 17.1 17.8 0.68", "O 128 (InGaZn2) 3.36 -2.89 -2.25 -2.15 -2.31 0.24", "O 147 (GaZn3) 3.54 2.79 2.95 2.82 3.02 0.52", "O 144 (InGaZn) 3.66 5.56 5.00 4.58 5.23 0.39", "O 82 (Ga2Zn) 3.71 4.02 5.17 4.86 5.34 0.36", "Zn 64 (5 O) 3.94 19.2 -13.7 -14.1 -14.3 0.47", "Ga 40 (4 O) 3.94 7.6 6.6 6.6 6.6 0.44"]}, "run_times": ["r²SCAN ground state, with core levels and field gradients, in VASP, 2 runs (168 atoms): 504 to 864 s each on 16 vCPUs (AMD EPYC, Intel Xeon).", "LAK ground state, with core levels and field gradients, in VASP (168 atoms): 655 s on 16 vCPUs (Intel Xeon).", "HSE06 ground state, with core levels and field gradients, in VASP (168 atoms): 3,266 s on 16 vCPUs (AMD EPYC)."]}